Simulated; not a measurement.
{"property": "capture of carriers at a defect's level", "host": "β-Si₃N₄", "formula": "Si3N4", "space_group": "P6_3/m", "defect": "P on a site of Si next to Ti on a site of Si", "symbol": "P_Si–Ti_Si", "level": "(-2/-3)", "method": "Every value is calculated by DFT, and not measured, in our plane-wave PAW DFT code. Each is under its method's name: the screened hybrid HSE06; DD-r²SCAN, which is r²SCAN with a share of 1/ε∞ = 0.248 of unscreened exact exchange; the middle-range hybrid HISS; or plain r²SCAN, whose gap is too narrow. The cell has 168 sites, on r²SCAN's lattice, with one mean-value k-point and smooth cutoffs centred on 480 eV (HSE06 and HISS) and 510 eV (DD-r²SCAN and r²SCAN). Each charge's start came from a search of many sites, shapes and spins in r²SCAN and HSE06, on an earlier build. HSE06 relaxed those starts. To find two states that a downhill path joins, one charge's structure is then given the other charge and relaxed. Each method relaxed both states at those spins, and followed each along the line through the minima, with closed shells kept unpolarised. Lower electronic states were searched for at both minima's structures, and not at the other points. The points take a looser SCF tolerance than the default, which moved a test's energy by under 0.2 meV. Where the carrier leaves its orbital on the defect, the difference of the two curves is extended as a straight line. Levels have Kumagai and Oba's correction (Phys. Rev. B 89, 195205), and count from that method's own band edges. The ions beyond the cell are added, as a second vibration that a point charge displaces, to the relaxation energies, Huang–Rhys factors, light, barriers and cross-sections. Cross-sections follow Alkauskas, Yan and Van de Walle (Phys. Rev. B 90, 075202), on each method's anharmonic curves. All take HSE06's electron–phonon coupling with the bands within 26 meV of the edge, uncorrected for the cell's charge, and a point charge's Sommerfeld factor at HSE06's harmonic mean mass. That analysis is by our own code. There is no spin–orbit coupling, dispersion term, vibrational entropy or narrowing of the gap by vibrations.", "lab_check": {"result": "This kind missed most of the marks that were set before it was compared with measurements. Only its levels passed. The figures are HSE06's, mostly for Si, Ge and GaN, and no gate oxide or silicon nitride was checked.", "levels": "Passed in HSE06 and DD-r²SCAN, and missed in the other two. 55 of 57 were found, and missed by 0.13 eV on average (10% of the gap), and by up to 0.67. DD-r²SCAN's missed by 0.13, HISS's by 0.18 and r²SCAN's by 0.28. Differences within a host missed by 0.14 eV, which is 90% of their mean size, though those over 0.2 eV had the right sign in 93% of pairs. The only three in oxides (Ga₂O₃ and ZnO) were all about 0.4 eV too shallow (34 to 71% of their depth). HSE06's gaps of GaN and AlN are 8% too narrow, and the other hybrids' 5 to 16% too wide. Oxides' gaps may be further off.", "relaxation_energies": "Missed. 20 were too large by 0.17 eV on average (53% of the measured mean), as an offset and not a factor, and the other hybrids' were larger still. In GaN about 0.07 eV of that comes from how the measured ones are defined. Changes within a host were good to 28%, and those over 0.1 eV had the right sign in 96% of pairs. Ten phonon energies were 37% too low, largely as they leave out the ions beyond the cell.", "light": "Missed. All 16 energies were too low, by 0.45 eV on average (17%; DD-r²SCAN's missed by 12% and HISS's by 11%) and by up to 1.3 in ZnO, though changes over 0.2 eV within a host all had the right sign. Ten widths in GaN were within 11% on average, but their order was unreliable.", "cross_sections": "Missed badly. 30 of 44 got a value. The 16 that release under three times their relaxation energy were off by a median factor of 10, and by up to 10⁵. The other 14 were off by a median factor of about 6,000, and by up to 10¹⁰ or more, nearly all too low, as were all 7 at attractive centres.", "barriers": "Missed. The cross-sections' own had a value for only 11, which missed by 0.02 eV on average, or as much as their size. Of the 16 classical barriers on the curves, 8 were under 0.1 eV, and the rest were 0.12 to 2.3 eV. So a high barrier or a small cross-section here doesn't show that the real capture is slow."}, "known_error": "A random sample, of 69 levels of 25 defects, was repeated in HSE06 in a cell about twice as large, at one k-point. In gaps over 2 eV the levels moved by 0.3% of the gap on average, the relaxation energies by 1.5% of their mean and the barriers by 5% of theirs. In narrower gaps those were 1.3%, 7% and 27%, the last mostly in a few cases. Cross-sections typically moved under twofold, but at worst by over 10⁵ (in Ge). By the later, fuller set of those repeats, about one in nine distances between the minima, and one in seven Huang–Rhys factors, moved by 10% or more. Searching 26 crossings in all coordinates changed their barriers by about 20% of their mean, and lowered 5 by over 0.1 eV. In a small cell, VASP's HSE06 repeated 172 sums of the two relaxation energies to 0.3% of their mean in the wider gaps, and to 0.5% in the narrower. In one more it ended in another electronic state, and was 55% higher. A barrier that rests on an extended curve is rough. Searching 61 defects again, with three times the random moves, found a lower state at 7 of their 183 stable charges (4%).", "definitions": "Q is the mass-weighted distance along the straight line from the higher charge's minimum (x = 0) to the lower's (x = 1). A charge's relaxation energy is its energy at the other's structure above its own minimum. Its phonon energy is from the cell's curvature along Q about that minimum, and its Huang–Rhys factor counts the phonons in its relaxation. A barrier on the curves is the least classical energy at which the two states meet, with the carrier at its band's edge. Tunnelling or a crossing off the line can make a real activation energy far lower, and a repulsive centre's field adds to it. Marcus's is (released − λ)²/4λ, for the mean relaxation energy λ, where the two are within twofold. A capture is inverted if it releases more than the final charge's relaxation energy. Light's energies are vertical ones, between the level and that band's edge. They're given where they lie in the gap and both charges keep the carrier on the defect, and don't show that it glows. A width is at half height, for a Gaussian. It takes one vibration along the line for all those in the cell, and so is narrower than they would give wherever soft and stiff ones both take part. A cross-section is for direct capture by many phonons alone, into one final structure, and is the coefficient over √(3kT/m), with the density-of-states mass. It leaves out capture through excited or hydrogen-like states, other vibrations, Auger capture and light, so a real one can be far larger. The carrier is taken to be in its band, though many oxides trap holes by themselves. A host's atom between the sites, with an empty site beside it, has sometimes just swung aside by about 1 Å, with its bonds whole. A small v is a vacancy.", "notes_with_values_in_HSE06_unless_they_name_another_method": ["Some of these results are doubtful; see the notes after them."], "band_gap_eV": {"HSE06": 5.77, "DD-r²SCAN": 6.95, "HISS": 6.62, "r²SCAN": 4.99}, "level_above_valence_band_eV": {"HSE06": 4.85, "DD-r²SCAN": 5.5, "HISS": 5.69, "r²SCAN": 3.94}, "distance_between_the_minima_u½Å": {"HSE06": 4.72, "DD-r²SCAN": 4.71, "HISS": 4.68, "r²SCAN": 4.69}, "longest_move_of_an_atom_Å": {"HSE06": 0.69, "DD-r²SCAN": 0.7, "HISS": 0.7, "r²SCAN": 0.68}, "part_of_each_relaxation_energy_from_ions_beyond_the_cell_eV": 0.21, "states": [{"charge": -2, "net_spin_μB": 1, "structure_in_HSE06": "One P lies between the sites, with 3 N at 1.65 to 1.81 Å. One Ti lies on a 4-fold site of Si, with 4 N at 1.91 to 1.99 Å. A 4-fold site of Si is empty, 1.35 Å from the P and 3.00 Å from the Ti. Those two atoms are 2.87 Å apart.", "relaxation_energy_eV": {"HSE06": 1.77, "DD-r²SCAN": 1.89, "HISS": 2.22, "r²SCAN": 1.34}, "phonon_energy_meV": {"HSE06": 61, "DD-r²SCAN": 63, "HISS": 66, "r²SCAN": 56}, "Huang_Rhys_factor": {"HSE06": 27.0, "DD-r²SCAN": 28.0, "HISS": 32.0, "r²SCAN": 22.0}}, {"charge": -3, "net_spin_μB": 0, "structure_in_HSE06": "One P lies between the sites, with 2 N at 1.69 to 1.79 Å and 1 Ti at 2.32 Å. One Ti lies on a 4-fold site of Si, with 4 N at 1.89 to 1.97 Å and 1 P at 2.32 Å. A 4-fold site of Si is empty, 1.68 Å from the P and 3.06 Å from the Ti. Those two atoms are 2.32 Å apart.", "relaxation_energy_eV": {"HSE06": 2.16, "DD-r²SCAN": 2.39, "HISS": 2.03, "r²SCAN": 2.38}, "phonon_energy_meV": {"HSE06": 42, "DD-r²SCAN": 43, "HISS": 44, "r²SCAN": 41}, "Huang_Rhys_factor": {"HSE06": 48.0, "DD-r²SCAN": 52.0, "HISS": 43.0, "r²SCAN": 55.0}}], "electron_capture": {"reaction": "P_Si–Ti_Si(-2) + e⁻ → P_Si–Ti_Si(-3)", "centre": "repulsive", "energy_released_eV": {"HSE06": 0.92, "DD-r²SCAN": 1.45, "HISS": 0.94, "r²SCAN": 1.05}, "barrier_rests_on_an_extended_curve_in": "DD-r²SCAN and HISS", "Marcus's_barrier_eV": {"HSE06": 0.14, "DD-r²SCAN": 0.06, "HISS": 0.17, "r²SCAN": 0.09}, "absorbed_light_that_frees_the_carrier_eV": {"HSE06": 2.68, "DD-r²SCAN": 3.34, "HISS": 3.15, "r²SCAN": 2.39}, "doubts_on_the_cross_section": "A point charge overstates the repulsion of so heavy or weakly screened a carrier.", "direct_multiphonon_cross_section_at_300_K_cm²": {"HSE06": "under 1e-24", "DD-r²SCAN": "under 1e-24", "HISS": "under 1e-24", "r²SCAN": "under 1e-24"}, "in_HSE06": {"coupling_eV_per_u½Å": 0.041, "coupling_taken_at": "P_Si–Ti_Si(-3)", "Sommerfeld_factor_at_300_K": 1.1e-05}}, "hole_capture": {"reaction": "P_Si–Ti_Si(-3) + h⁺ → P_Si–Ti_Si(-2)", "centre": "attractive", "energy_released_eV": {"HSE06": 4.85, "DD-r²SCAN": 5.5, "HISS": 5.69, "r²SCAN": 3.94}, "barrier_on_the_curves_eV": {"HSE06": "not found, as too few points count", "DD-r²SCAN": "not found, as too few points count", "HISS": "not found, as too few points count", "r²SCAN": "not found, as too few points count"}, "Marcus's_barrier_eV": {"HSE06": 1.07, "DD-r²SCAN": 1.32, "HISS": 1.5, "r²SCAN": 0.58}, "emitted_light_eV": {"HSE06": 3.09, "DD-r²SCAN": 3.61, "HISS": 3.47, "r²SCAN": 2.6}, "its_width_at_0_K_eV": {"HSE06": 0.5, "DD-r²SCAN": 0.51, "HISS": 0.51, "r²SCAN": 0.49}, "no_cross_section": "The curves give none."}, "agreement_between_methods": {"the_level_lies": {"in the gap's upper half": "HSE06, DD-r²SCAN, HISS and r²SCAN"}, "the_electron's_capture_is": {"not inverted": "HSE06, DD-r²SCAN, HISS and r²SCAN"}, "the_hole's_capture_is": {"inverted": "HSE06, DD-r²SCAN, HISS and r²SCAN"}, "range_of_λ_among_the_hybrids_as_percent_of_its_mean": 9}, "atoms_in_HSE06": {"orbital_that_takes_the_carrier": "By Löwdin's projections at x = 0.5 and one k-point, which can make like atoms differ, it has 41% on Ti1 (mostly d), 29% on P1 (mostly p) and 8% on N3 (mostly p), and 1% on the half of the atoms that is furthest from the defect.", "bonds_and_near_distances_that_change_most_Å_from_-2_to_-3": ["N3–P1 1.764 → 2.762", "P1–Ti1 2.871 → 2.319", "N8–Ti1 2.840 → 3.120", "N3–Si2 1.738 → 1.620", "N3–Si1 1.725 → 1.620", "N7–Ti1 1.994 → 1.894"], "columns": "atom | place at x = 0, in Å from the defect's middle | move to x = 1, in Å | moments at x = 0 and 1, in μB | Bader charges likewise", "nearest_atoms": ["P1 | -0.11 0.97 0.53 | -0.33 -0.14 -0.59 | 0.01 0.00 | 2.06 1.06", "Ti1 | -0.97 -1.30 -0.99 | -0.15 0.16 -0.07 | 0.82 0.00 | 1.87 1.97", "N1 | -0.22 -0.67 0.69 | -0.07 -0.05 -0.09 | 0.01 0.00 | -2.17 -2.05", "N2 | 0.87 1.32 -0.95 | 0.09 0.02 -0.10 | 0.01 0.00 | -2.25 -2.27", "N3 | 0.91 1.39 1.91 | 0.29 0.04 0.18 | 0.00 0.00 | -2.28 -2.29", "N4 | 2.57 -0.76 0.45 | 0.01 -0.03 -0.02 | 0.00 0.00 | -2.31 -2.30", "N5 | -1.36 -3.18 -1.01 | 0.00 0.08 0.05 | 0.02 0.00 | -2.23 -2.26", "N6 | -0.21 -0.68 -2.66 | 0.02 0.00 -0.01 | 0.02 0.00 | -2.26 -2.21", "N7 | -2.77 -0.44 -0.99 | -0.15 -0.11 -0.01 | 0.02 0.00 | -2.25 -2.19", "Si1 | 0.89 3.11 1.94 | 0.03 -0.10 0.01 | 0.00 0.00 | 3.19 3.18", "N8 | 1.39 -2.89 -0.99 | 0.05 -0.05 0.00 | 0.00 0.00 | -2.39 -2.40", "Si2 | 1.06 0.35 3.30 | 0.04 0.03 0.03 | 0.00 0.00 | 3.18 3.19"]}, "curves_in_HSE06": {"columns": "x | Q in u½Å | the cell's energy in eV above its own minimum, of P_Si–Ti_Si(-2) | of P_Si–Ti_Si(-3). Brackets mark a point that the curve leaves out, as one charge's electrons are changing their state there or before it, and a dash one that wasn't obtained.", "points": ["-0.38 | -1.78 | 2.673 | 4.743", "-0.30 | -1.43 | 1.457 | 3.515", "-0.22 | -1.03 | 0.631 | 2.671", "-0.16 | -0.74 | 0.288 | 2.314", "0.00 | 0.00 | 0.000 | 1.951", "0.17 | 0.79 | 0.186 | 1.779", "0.33 | 1.57 | 0.536 | 1.392", "0.50 | 2.36 | 0.771 | 0.901", "0.67 | 3.14 | 0.933 | 0.445", "0.83 | 3.93 | 1.173 | 0.121", "1.00 | 4.72 | 1.559 | 0.000", "1.18 | 5.58 | 2.198 | 0.168", "1.34 | 6.33 | 2.969 | 0.619", "1.50 | 7.09 | 4.001 | 1.417", "1.67 | 7.87 | (5.343) | 2.614"]}, "host_crystal": {"primitive_cell_Å": ["0.0000 0.0000 -2.9061", "3.8027 -6.5865 0.0000", "-7.6055 0.0000 0.0000"], "supercell_matrix": [[0, 2, 1], [0, 1, -1], [-4, -1, 0]], "nearest_image_Å": 13.2, "means_over_directions_in_r²SCAN": {"optical_permittivity": 4.02, "static_permittivity": 7.75, "mean_longitudinal_optical_phonon_meV": 130}, "masses_of_one_band_and_valley_in_HSE06": {"electron": {"density_of_states": 0.71, "harmonic_mean": 0.47}, "hole": {"density_of_states": 1.0, "harmonic_mean": 0.96}}}, "notes_on_the_results": {"notes_with_values_in_HSE06_unless_they_name_another_method": ["This P_Si–Ti_Si(-2) lies 0.62 eV above the lowest that was found at that charge, and so is metastable. The level between the two charges' lowest states is at 5.47 eV from the valence band's edge.", "In P_Si–Ti_Si(-2), P has left its site.", "In P_Si–Ti_Si(-3), P has left its site.", "In the search for starts P_Si–Ti_Si(-3) had another spin within 0.1 eV, so its spin is undecided.", "At the other charge's structure P_Si–Ti_Si(-3) has a lower electronic state than the one whose values are given: by 0.69 eV in HSE06 (net spin 2 μB), 1.00 eV in DD-r²SCAN (net spin 2 μB), 0.80 eV in HISS (net spin 2 μB) and 0.75 eV in r²SCAN (net spin 2 μB).", "In HSE06, DD-r²SCAN, HISS and r²SCAN an atom moves by over 0.6 Å, so one straight vibration describes the change only roughly.", "In DD-r²SCAN, HISS and r²SCAN the carrier changes its orbital on the defect between the minima. The curves keep to one orbital, so barriers beyond that change are less sure."]}, "run_times": ["HSE06 relaxation and search for lower electronic states in our DFT code, 4 runs (168 atoms): 30 to 38 s each on one H100.", "HSE06 in our DFT code: both charges' relaxations, the points of both curves, and the searches for lower electronic states (168 atoms): 208 s on one H100.", "HSE06 relaxation of the perfect supercell, and band edges in the primitive cell, in our DFT code (168 atoms): 27 s on one H200.", "HSE06 electron–phonon couplings with the band edges in our DFT code (168 atoms): 54 s on one H100.", "DD-r²SCAN in our DFT code: both charges' relaxations, the points of both curves, and the searches for lower electronic states (168 atoms): 245 s on one H100.", "DD-r²SCAN relaxation of the perfect supercell, and band edges in the primitive cell, in our DFT code (168 atoms): 17 s on one H200.", "HISS in our DFT code: both charges' relaxations, the points of both curves, and the searches for lower electronic states (168 atoms): 368 s on one H100.", "HISS relaxation of the perfect supercell, and band edges in the primitive cell, in our DFT code (168 atoms): 37 s on one H200.", "r²SCAN in our DFT code: both charges' relaxations, the points of both curves, and the searches for lower electronic states (168 atoms): 882 s on 32 vCPUs (AMD EPYC 9755).", "r²SCAN relaxation of the perfect supercell, and band edges in the primitive cell, in our DFT code (168 atoms): 12 s on 32 vCPUs (AMD EPYC)."]}